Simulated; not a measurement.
{"formula": "AgAlGe2O6", "space_group": "C2/c", "property": "doping limits", "method": {"name": "r²SCAN supercells of the charged native defects, at one k-point, relaxed in VASP, given their energies by single points in our DFT code, corrected for their size, and set against HSE06's band edges", "program": "VASP 6.6.1 for the supercells' structures, with our DFT code for their energies, our DFT code for the band edges and the permittivity, and pydefect 0.10.1 for the correction", "known_error": "Where two crystals' limits differed by 0.75 eV or more, the one with the lower value had reached the higher measured carrier density in 26 of 26 p-type pairs, mostly against three oxides, and 36 of 47 n-type ones, and in wide gaps the limits can be too hopeful by 0.7 eV or more. Those tests had VASP's energies for the supercells, and not our DFT code's. The cells weren't relaxed again in our DFT code, which would usually change the energies only slightly."}, "notes": ["The limits are from vacancies of Ag, Al, Ge and O; interstitial Ag, Al, Ge and O; the antisites O on Ag, O on Al, O on Ge, Ag on O, Al on O, Al on Ag, Ge on O, Ge on Ag, Ge on Al, Ag on Al and Al on Ge. Net charges are in brackets, with any spin. With its electrons paired, each is taken at its usual charges, or, if it has none, at growing charges of both signs, up to one that is too great for it, and beyond 4 only as far as its ions' full charges lead. Unpaired electrons are tried where one of those states has a level for them. A listed state needn't be the defect's stable one anywhere in the gap, and at a high charge may include carriers that the host traps beside it. The supercell has 80 atoms, and its images lie 10.2 Å apart. There, at one mean-value k-point, away from Γ, VASP relaxed 152 defect structures with PBEsol, and then, with r²SCAN, each defect's best at each charge that it held. A relaxation stops, often at its first step in the second functional, once it is predicted to gain under 4 meV more in the first or 8 meV in the second, and that gain is counted. One that runs out of steps may have up to 50 meV left. The size correction (after Kumagai and Oba) uses a static permittivity of 6.1 to 8.9 by axis.", "A limit is the Fermi level at which the first of these native defects costs nothing, and says nothing of whether a dopant dissolves or is shallow.", "The remaining notes are on the crystal's structure and ground state.", "r²SCAN puts Cu's and Ag's filled d levels too high, so such a compound's gap is typically 0.8 to 1.5 eV too narrow, and can close."], "caution": "Some of these results are doubtful; see the notes after them.", "structure": {"cell": {"a": 9.997, "b": 10.932, "c": 5.432, "beta": 112.04}, "sites": [["Ag", "4e", 0, 0.0978, 0.25], ["Al", "4e", 0, 0.7855, 0.25], ["Ge", "8f", 0.1907, 0.417, 0.1875], ["O", "8f", 0.0928, 0.2894, 0.045], ["O", "8f", 0.1233, 0.1125, 0.6932], ["O", "8f", 0.1537, 0.4577, 0.4688]], "relaxed_in": "r²SCAN", "starting_structure": "a calculated one from the Alexandria database"}, "values": {"host_band_gap_eV": 3.24, "p_type_limit_above_valence_band_eV": 0.69, "n_type_limit_below_conduction_band_eV": 1.48, "growth_for_these_limits": "the one that needs the least gas", "are_only_lower_bounds": true}, "ground_state": {"method": "r²SCAN", "program": "our DFT code", "energy_above_hull_meV_per_atom": 75, "magnetic_order": "none"}, "notes_on_the_results": {"notes": ["Aligned by the mean electrostatic potential, HSE06's valence-band top lies 0.90 eV below r²SCAN's, and its conduction-band bottom 0.40 eV above r²SCAN's, whose gap is 1.94 eV with the supercell's settings. The chemical potentials are bounded by the crystal's competing phases, calculated in our DFT code with r²SCAN at 0 K, and by O₂ at 1000 K and 1 bar, with free energies from CODATA and the NIST-JANAF tables. Any lower form of its own formula is ignored. These energies put the crystal 75 meV per atom above its competing phases of other formulas, so it is taken as level with them, which narrows the chemical potentials' range or fixes them. No growth is in equilibrium with so unstable a crystal. Its own atoms' chemical potentials are on average 0.07 eV higher than those that are used, and one element's may be many times that, which could shift a limit either way.", "The formation energies and limits are from single points in our DFT code with r²SCAN, at the same k-point, on the structures that VASP relaxed in that functional. The elements' energies are our DFT code's too, as the chemical potentials are. The structures, the spins and the orbitals that decide which states count are VASP's. So are r²SCAN's own gap and band edges above, and the energy by which the perfect crystal traps a carrier, which therefore compares only roughly with the energies here.", "p-type limit: 0.69 eV, counted from the valence-band top into the gap. With the Fermi level there, Ge on Al (+) costs nothing. This is with chemical potentials, counted from the elements at 0 K, of 0.00 eV for Ag, −7.09 eV for Al, −3.82 eV for Ge and −0.82 eV for O, in equilibrium with elemental Ag, solid GeO₂ from the Materials Project, solid AgAlO₂ from the Materials Project and solid Al₂GeO₅ (structure by analogy). By these energies the crystal can't form from O₂ at 1000 K and 1 bar (−1.10 eV for O), so the growth that needs the least of that gas is taken, whether or not it is the best. For p-type doping it is usually the worst. The limit depends on how stable solid Al₂GeO₅ really is, for which only a predicted structure was used.", "In that growth, with the Fermi level at the valence-band top, the formation energies, in the order in which the donors would pin it, are −0.69 eV for Ge on Al (+), 0.03 eV for Ag on O (3+), an uncertain amount for Ag on O (2+, spin 1/2), 2.69 eV for Ge on O (4+), 1.44 eV for Al on Ag (2+), 3.80 eV for Ge on O (3+, spin 1/2), 1.34 eV for Ag on O (+), 4.38 eV for Al on O (3+), 3.47 eV for interstitial Al (2+, spin 1/2), 4.58 eV for Ge on O (2+), 2.40 eV for Ge on Ag (+), 5.52 eV for Al on O (2+, spin 1/2), 4.38 eV for Al on Ag (+, spin 1/2) and 8.22 eV for Al on O (+). The energy of interstitial Ge (2+) isn't given, since its structure may not be the lowest. The energy of interstitial Al (3+) isn't given, since its structure may not be the lowest. The energy of interstitial Ag (+) isn't given, since its structure may not be the lowest. Where an amount is called uncertain, the potentials at the distant atoms, on which its correction for the supercell's size is aligned, disagree among themselves. For a lower form of Al on O (3+) and Al on O (5+) there is only a rough estimate from PBEsol, by which each would pin the Fermi level later. Ge on Al (+) has 4 O at 1.75 to 1.79 Å, where Al had 4 O at 1.73 to 1.77 Å.", "n-type limit: 1.48 eV, counted from the conduction-band bottom into the gap. With the Fermi level there, the Ag vacancy (−) costs nothing. This is in the same growth. The limit depends on how stable solid Al₂GeO₅ really is, for which only a predicted structure was used.", "In that growth, with the Fermi level at the conduction-band bottom, the formation energies, in the order in which the acceptors would pin it, are −1.48 eV for the Ag vacancy (−), −1.19 eV for Al on Ge (−), −0.55 eV for Ag on Al (2−), 0.03 eV for the Al vacancy (3−), 0.12 eV for the Ge vacancy (3−, spin 1/2), 0.25 eV for the Ge vacancy (4−), 0.57 eV for the Al vacancy (2−, spin 1/2), 0.35 eV for Ag on Al (−, spin 1/2), 1.97 eV for O on Al (3−), 1.14 eV for O on Ag (−), 2.45 eV for O on Al (2−, spin 1/2), 3.01 eV for O on Ge (2−), 3.59 eV for Ag on O (−), 7.31 eV for Ge on O (2−), 3.73 eV for O on Al (−), 4.60 eV for O on Ge (−, spin 1/2), 7.35 eV for Ge on O (−, spin 1/2) and 10.63 eV for Al on O (−). The energy of interstitial O (2−) isn't given, since its structure may not be the lowest. The energy of Ge on Al (−) isn't given, since its structure may not be the lowest. Where a defect costs more at a greater charge, by these energies it never takes that charge with the Fermi level in the gap. For O on Ag (3−), O on Ge (4−), O on Ge (6−), a lower form of Al on O (−) and Al on O (3−) there is only a rough estimate from PBEsol, by which each would pin the Fermi level later. Around the Ag vacancy (−), its 6 nearest O (at first 2.26 to 2.69 Å away) move by under 0.05 Å on average.", "HSE06 often falls short in a gap this wide. DD-RSH-CAM, a hybrid whose exact exchange follows the crystal's screening in r²SCAN, puts the band edges 5.5 eV apart, by our DFT code and without spin–orbit coupling. In oxides that is often 0.5 eV or more too wide. With its edges in place of HSE06's, the same defects would give a p-type limit of 2.39 eV and an n-type limit of 2.07 eV. That can't be trusted across so large a difference, but the limits from HSE06 are probably too hopeful.", "The O vacancy (2+), the O vacancy (+), interstitial Ge (4+), interstitial Ge (3+), O on Ag (+), O on Al (+), O on Ge (2+), O on Ge (+), Ge on O (6+), Ge on O (5+), Ge on Ag (3+) and Ge on Ag (2+) are left out, since each doesn't hold that charge here, and takes electrons from the valence band or from distant atoms. O on Al (5−), O on Al (4−), Ag on O (3−), Ag on O (2−), Ge on O (4−) and Ge on O (3−) are left out, since each doesn't hold that charge here, and gives electrons to the conduction band or to distant atoms. Whether a defect holds a charge was tested only in PBEsol or r²SCAN, so a state that is left out might be held with the Fermi level between r²SCAN's band edge and HSE06's. The p-type limit lies beyond r²SCAN's own band edge, so such a state could pin the Fermi level sooner. One of the runs for Ag on O (3+) gave no usable energy, so a cheaper form may have been missed. A hole or an electron in a wide orbital that is made of a band's own states is taken to move with that band's edge from r²SCAN to HSE06. The formation energies above include that change, which is 0.40 eV for Al on Ag (+, spin 1/2) and 0.80 eV for Ge on Al (−).", "A self-trapped hole in the perfect crystal, which isn't counted here, costs nothing with the Fermi level 0.72 eV above the valence-band top, by VASP, so it may pin the Fermi level there first."]}, "run_times": {"this_property": ["Our DFT code, r²SCAN single point (20 atoms, 36 k-points): 11 s on 4 vCPUs (AMD EPYC).", "Our DFT code, HSE06 single point with band energies (20 atoms, 36 k-points, bands at 1 k-point): 84 s on 16 vCPUs (AMD EPYC).", "Our DFT code, r²SCAN single point with band energies (20 atoms, 75 k-points, bands at 4 k-points): 15 s on 4 vCPUs (AMD EPYC).", "Our DFT code, r²SCAN DFPT Γ-point phonons, permittivity and Born charges with their ground state (20 atoms, 60 k-points, further k-points of its own for the field's response): 91 s on 16 vCPUs (AMD EPYC).", "pydefect, finite-size charge corrections, 188 runs: 2 to 4 s each on 4 vCPUs (AMD EPYC), summing to 7.7 min.", "Our DFT code, r²SCAN DFPT permittivity and Born charges with their ground state (20 atoms, 60 k-points, further k-points of its own for the field's response): 46 s on 16 vCPUs (AMD EPYC).", "Our DFT code, RPA@r²SCAN dielectric matrix at one q-point with its ground state (20 atoms, 2 k-points, 1,148 empty bands, 150 eV screening cutoff): 24 s on 16 vCPUs (AMD EPYC).", "Our DFT code, DD-RSH-CAM single point (20 atoms, 36 k-points): 79 s on 16 vCPUs (AMD EPYC).", "Our DFT code, DD-RSH-CAM's screened stand-in single point with band energies (20 atoms, 36 k-points, bands at 1 k-point): 97 s on 16 vCPUs (AMD EPYC).", "Our DFT code, r²SCAN single point, 38 runs (1 k-point): from 20 s (80 atoms, charged cell) to 2.8 min (81 atoms, spin-polarised, charged cell) on 4 vCPUs (Intel Xeon), summing to 30 min.", "Its runs, timed or not, include those on the perfect crystal, and any on an element, but not those behind its hull of competing phases."]}}